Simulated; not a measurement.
{"formula": "Cu7Sn", "space_group": "Fm-3m", "property": "orbital make-up of the electronic states", "method": {"name": "r²SCAN, with Löwdin's projections of the states", "program": "our DFT code", "known_error": "In our tests on 61 crystals, our DFT code and VASP agreed within 0.05 eV on a centre and 1 point on a share nine times in ten, but another choice of orbitals often changes a share by 10 to 60% of itself, and typically moves a centre by 0.1 eV, or by 0.3 for an early metal's d and 0.7 for a metal's p."}, "notes": ["Our DFT code projects the states on free atoms' orbitals, made orthogonal by Löwdin's method, and our own script averages over energy, so counts and shares are approximate.", "A shell's centre is the mean energy of the middle 80% of its filled states, over all its element's atoms, and its marks are the means around their 10% and 90% points. Its count includes its share of the bonds, so a formally empty shell has one too.", "Energies are from the Fermi level, and states are counted down to −12 eV, or −17 for Sn 5s and Sn 5p. A shell may have gaps between its marks, so its centre is a mean and needn't be a level. Weight in a distant band can pull a mark far out, and the centre too.", "Densities of states are of both spins, and are converged to about 5%, except beside narrow peaks and in dips. Those at the Fermi level are averaged over about 0.1 eV, so beside a steep edge they take in its tail.", "These states are calculated without spin–orbit coupling, which would split Sn 5p.", "The remaining notes are on the crystal's structure and ground state.", "r²SCAN puts grey tin, the reference for Sn, about 0.1 eV per atom too far below white tin, the metal (against the real difference in Mehl et al., arXiv:2010.07168). So a metal's formation energy can be about 0.1 eV too high for each Sn atom, as our fit to measured intermetallics also finds, with a wide scatter. That changes its energy above the hull only where elemental Sn is a competing phase."], "caution": "Some of these results are doubtful; see the notes after them.", "structure": {"cell": {"a": 7.421}, "sites": [["Cu", "4a", 0, 0, 0], ["Cu", "24d", 0, 0.25, 0.25], ["Sn", "4b", 0.5, 0.5, 0.5]], "relaxed_in": "r²SCAN", "starting_structure": "a guess, made by putting other elements into a known structure and scaling its cell"}, "values": {"filled_shells": {"Cu 3d": {"electrons_per_atom": 9.8, "centre_eV": -3.21, "lower_mark_eV": -4.6, "upper_mark_eV": -2.0}, "Sn 5s": {"electrons_per_atom": 1.5, "centre_eV": -8.7, "lower_mark_eV": -10.8, "upper_mark_eV": -1.9}, "Sn 5p": {"electrons_per_atom": 3.4, "centre_eV": -4.61, "lower_mark_eV": -7.4, "upper_mark_eV": -0.8}}, "states_at_the_fermi_level_per_eV_per_atom": 0.24, "mean_states_per_eV_per_atom_in_ranges_from_the_fermi_level": {"−1.5 to 0 eV": 0.34, "−0.3 to 0 eV": 0.25, "0 to 0.3 eV": 0.27, "0 to 1.5 eV": 0.25}, "shares_at_the_fermi_level_percent": {"Cu 3d": 27, "Sn 5p": 19, "Sn 5s": 3, "the rest": 52}, "states_at_the_fermi_level_per_eV_per_atom_of_its_element": {"Cu 3d": 0.073, "Sn 5s": 0.05, "Sn 5p": 0.36}}, "ground_state": {"method": "r²SCAN", "program": "our DFT code", "energy_above_hull_meV_per_atom": 59, "magnetic_order": "none"}, "notes_on_the_results": {"notes": ["Within 1.5 eV of the Fermi level the density of states, per eV and atom and averaged over about 0.1 eV, is highest (0.48) at the lower end of that range. Within 1.5 eV of the Fermi level it is lowest (0.22) at +1.45 eV.", "The rest of the states lies in shells that aren't named, such as most elements' outer s, or in no orbital, as between the atoms. At the Fermi level it is so large that the named shells are a poor description. Most metals' empty p shells aren't projected on, so their neighbours' counts and shares take in part of that weight."]}, "run_times": {"this_property": ["Our DFT code, r²SCAN single point with density of states (8 atoms, 8×8×8 k-mesh, 15×15×15 k-mesh for the density of states): 18 s on 4 vCPUs (AMD EPYC)."]}}